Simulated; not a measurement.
{"formula": "KTlPuBr6", "space_group": "P-31c", "property": "magnetic ground state among collinear orders", "method": {"name": "r²SCAN+rVV10", "program": "dft", "known_error": "On compounds of Ce, Yb and the actinides in our tests, it told rightly whether a magnet has a net moment or is an antiferromagnet in 29 of 41, and gave moments to 30 of 43 that have no magnetic order."}, "notes": ["The moments are spins alone, and a site's is that within a sphere whose radius is about 0.4 of its atom's shortest bond.", "The values with spin–orbit coupling rest on a further run, with no atom moved and the spins started along c. All the others leave it out. A small change in an actinide's spin doesn't show that the coupling matters little.", "A partly filled 5f shell has several states in r²SCAN, and a calculation can end in one that is up to 0.1 eV per atom above the lowest, with another gap and another ranking of the magnetic orders.", "The moments on plutonium are the spins alone, without the orbital moment, which opposes the spin and is usually as large or larger. The real moments on plutonium, and their order, may be quite different, or they may vanish. With five 5f electrons plutonium's real moment is about 1 μB at most, and with six it is zero, so a larger spin here doesn't mean a larger real moment.", "r²SCAN puts the filled 5f levels of plutonium too high and the empty ones too low, so the real gap may be much wider than r²SCAN's, as it was by 1.5 to 2 eV in our tests of three dioxides."], "caution": "Some of these results are doubtful; see the notes after them.", "values": {"magnetic_order": "ferromagnetic", "kind_of_order_is_decided_in_this_method": false, "net_moment_μB_per_formula_unit": 4.0, "magnetisation_T": 0.14, "site_moments_μB": {"Pu": 4.03, "Br": -0.04}, "with_spin_orbit": {"sizes_of_spin_moments_μB": {"Pu": 3.83}, "net_spin_moment_μB_per_formula_unit": 3.86}, "without_it_on_the_same_k_points": {"sizes_of_spin_moments_μB": {"Pu": 4.03}, "net_spin_moment_μB_per_formula_unit": 4.0}, "list_of_orders_from_another_structure_or_filling": [{"order": "parallel spins", "energy_meV_per_magnetic_atom": 0}, {"order": "spins opposed in half of the Pu–Pu pairs at 7.86 Å", "energy_meV_per_magnetic_atom": 5.8}, {"order": "spins opposed in 2/3 of the Pu–Pu pairs at 7.86 Å", "energy_meV_per_magnetic_atom": 14.5}, {"order": "spins opposed in 1/3 of the Pu–Pu pairs at 7.86 Å", "energy_meV_per_magnetic_atom": 14.7}, {"order": "spins opposed in all of the Pu–Pu pairs at 7.86 Å", "energy_meV_per_magnetic_atom": 239}]}, "structure": {"cell": {"a": 7.95, "c": 12.466}, "sites": [["K", "2c", "1/3", "2/3", 0.25], ["Tl", "2b", 0, 0, 0], ["Pu", "2d", "2/3", "1/3", 0.25], ["Br", "12i", 0.0465, 0.3816, 0.6242]], "relaxed_in": "r²SCAN+rVV10", "starting_structure": "a calculated one from the Alexandria database"}, "ground_state": {"method": "r²SCAN+rVV10", "program": "dft", "energy_above_hull_meV_per_atom": 50}, "notes_on_the_results": {"notes": ["By their coarse meshes of k-points, the list's energies can be several meV off.", "The runs in the list of orders had another structure, spin state or filling of the orbitals than the ground state, so their energies don't measure the coupling of its spins.", "The magnetic order is undecided, since the lowest states are too close to rank with confidence. One of them has opposed spins and no net moment, and the values are for another.", "This is the lowest state found from five collinear starts. The list's distances and energies, per Pu, are from rougher runs with fewer k-points, on the structure to which parallel spins first relaxed. With the two compared states relaxed and with the full k-points, the best other state lies 0.3 meV per Pu higher.", "Parallel spins gain 23 meV per Pu by a distortion that changes the crystal's symmetry, to which an opposed order led, and the comparison allows for that. Much of that gain may come from another filling of the f orbitals, and not from the atoms' moves.", "A distortion to a lower symmetry strains the crystal by up to 1.2% and shifts atoms by up to 0.04 Å, which is averaged out in the structure that is given."]}}